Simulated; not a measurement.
{"formula": "NaPO3", "space_group": "P2_1/c", "property": "refractive index and optical absorption", "method": {"name": "r²SCAN by independent particles, moved to HSE06's gap, without excitons, local fields, phonons or spin–orbit coupling", "program": "dft", "known_error": "In our tests on 54 crystals with direct gaps over 1.2 eV, it missed the refractive index measured below the gap by 3% on average, while Abbe numbers were about a quarter too high, and absorption near the edge was often only half the measured."}, "notes": ["The onsets share the error of HSE06's gap. In our tests on 19 crystals other than halides to which it gave over 6 eV, HSE06 missed the measured gap, mostly an edge of absorption, by 0.65 eV on average, and was usually too narrow.", "The remaining notes are on the crystal's structure and ground state.", "A real form can lie above another if it is made at high pressure or temperature. DFT can also misrank two forms, as r²SCAN puts rutile above anatase, and hcp Co above bcc.", "The gap in r²SCAN is typically 20 to 30% too narrow, by our tests."], "caution": "The crystal's structure or ground state is in some doubt; see the notes after the results.", "structure": {"cell": {"a": 7.624, "b": 5.978, "c": 13.127, "beta": 121.14}, "sites": [["Na", "4e", 0.1964, 0.07, 0.3041], ["Na", "4e", 0.1882, 0.6721, 0.5014], ["P", "4e", 0.2776, 0.1561, 0.596], ["P", "4e", 0.3418, 0.575, 0.311], ["O", "4e", 0.1543, 0.6479, 0.3105], ["O", "4e", 0.1805, 0.1446, 0.1157], ["O", "4e", 0.1911, 0.0636, 0.4746], ["O", "4e", 0.2858, 0.5536, 0.1748], ["O", "4e", 0.4549, 0.1273, 0.8784], ["O", "4e", 0.4812, 0.7026, 0.8492]], "relaxed_in": "r²SCAN", "starting_structure": "a measured one from the Crystallography Open Database"}, "values": {"refractive_index_at_long_wavelengths": 1.52, "electronic_permittivity": 2.32, "refractive_index_at_589_nm": 1.53, "refractive_index_at_589_nm_by_polarisation": {"at 55° from c": 1.53, "at 24° from a": 1.53, "along b": 1.54}, "birefringence_at_long_wavelengths": 0.014, "birefringence_at_589_nm": 0.014, "abbe_number": 81, "onset_of_direct_absorption_at_1_per_μm_eV": 7.88, "onset_above_band_gap_eV": 0.59, "onset_of_direct_absorption_at_10_per_μm_eV": 9.03, "direct_absorption_at_589_nm_per_μm": 0, "efficiency_of_an_ideal_solar_cell_0.5_μm_thick_by_direct_absorption_percent": 0.0}, "measured": ["Measured on NaPO3 (amorphous): refractive index 1.482 (at 589 nm, Graham's salt glass).", "Measured on NaPO3 (amorphous): refractive index 1.482 (at 589 nm).", "Measured on NaPO3 (phase not stated): refractive index 1.478 (at 589 nm, soluble form, single index listed).", "Measured on NaPO3 (amorphous): refractive index 1.484 (at 589.3 nm, melt-quenched metaphosphate glass, nominal composition).", "Measured on NaPO3 (amorphous): refractive index 1.48 (at 546.1 nm)."], "ground_state": {"method": "r²SCAN", "program": "dft", "energy_above_hull_meV_per_atom": 7, "magnetic_order": "none"}, "notes_on_the_results": {"notes": ["Every transition is moved up by 1.16 eV, which makes the least direct gap 7.33 eV, as in HSE06. The band gap in HSE06 is 7.28 eV, and without phonons nothing is absorbed between the two.", "The transition across r²SCAN's least direct gap, at Γ, is forbidden or nearly so: its Kane energy 2|p|²/m is under 0.01 eV. The first transition at that point whose mean Kane energy is 1 eV or more lies 0.91 eV higher.", "Direct absorption that is under 1 per μm, but can still matter in a thick piece, begins at the least direct gap of 7.33 eV.", "Some polarisation reaches 1 per μm at 7.67 eV, and at 8.20 eV all of them do, a spread of 0.53 eV. The first polarisation lies at 25° from c and the last at 56° from a, 89° apart.", "Up to 14 eV, the mean ε₂, smoothed by 0.1 eV, has a peak of 3.1 at 11.4 eV.", "The remaining notes are on the crystal's structure and ground state.", "The crystal lies 7 meV per atom above another structure of this formula, one from the Materials Project in space group P-1."]}, "run_times": {"this_property": ["HSE06 single point with band energies (40 atoms, 12 k-points, bands at 7 k-points): 45 s on 16 vCPUs (Intel Xeon).", "r²SCAN single point with independent-particle optics (40 atoms, 36 k-points, 18-point k-mesh for the optics, 249 bands, k·p interpolation between the k-points): 77 s on 16 vCPUs (Intel Xeon).", "r²SCAN single point with independent-particle optics (40 atoms, 36 k-points, 1 k-point for the optics, 79 empty bands): 26 s on 16 vCPUs (Intel Xeon).", "Together these used 39 vCPU-minutes."]}}